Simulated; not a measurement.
{"formula": "RbLaIn2Cl6", "space_group": "R3", "property": "effective masses", "method": {"name": "r²SCAN+rVV10 without spin–orbit coupling or phonons, as the bare bands' conductivity masses, averaged over each edge's carriers at 300 K", "program": "The DFT code and BoltzTraP2 26.3.1"}, "notes": ["A carrier's mass is the harmonic mean over directions.", "The distance to the next band is the least at one k-point, among the states within 0.1 eV of the edge.", "Spin–orbit coupling on its heavy atoms can change the masses markedly.", "Coordinates of k are in the reciprocal axes of the conventional cell.", "The remaining notes are on the crystal's structure and ground state.", "The gap of a halide in r²SCAN+rVV10 is typically 25 to 35% too narrow, by our tests."], "caution": "Some of these results are doubtful; see the notes after them.", "values": {"electron_mass_mₑ": 14, "electron_masses_by_direction_mₑ": {"in the ab plane": 13, "along c": 20}, "electron_density_of_states_mass_mₑ": 15, "effective_density_of_conduction_states_at_300_K_per_cm3": 1.5e+21, "conduction_bottom_at": "near k = (0.57, −0.37, 0.79)", "distance_to_the_next_conduction_band_eV": 0.04, "hole_mass_mₑ": 4.2, "hole_masses_by_direction_mₑ": {"in the ab plane": 3.8, "along c": 5.4}, "hole_density_of_states_mass_mₑ": 4.4, "effective_density_of_valence_states_at_300_K_per_cm3": 2.3e+20, "valence_top_at": "zone-boundary point k = (0, 0, 1.5)", "distance_to_the_next_valence_band_eV": 0.22}, "structure": {"cell": {"a": 8.09, "c": 17.331}, "sites": [["Rb", "3a", 0, 0, 0], ["La", "3a", 0, 0, 0.47], ["In", "3a", 0, 0, 0.2368], ["In", "3a", 0, 0, 0.754], ["Cl", "9b", 0.0109, 0.7521, 0.3586], ["Cl", "9b", -0.0079, 0.3987, 0.2044]], "relaxed_in": "r²SCAN+rVV10", "starting_structure": "a calculated one from the Alexandria database"}, "ground_state": {"method": "r²SCAN+rVV10", "program": "dft", "energy_above_hull_meV_per_atom": 94, "magnetic_order": "none"}, "notes_on_the_results": {"notes": ["HSE06 puts the conduction bottom at zone-boundary point k = (0, 0.5, 1), so the electrons' masses may differ from these.", "The remaining notes are on the crystal's structure and ground state.", "The crystal's relaxation moved far from the starting structure."], "on_the_method": {"known_error": "We have no test on bands as narrow as its electrons' and holes', whose masses depend strongly on the functional, and whose real carriers often hop as small polarons."}}, "run_times": {"this_property": ["r²SCAN+rVV10 single point with band energies, 3 runs (10 atoms, 3×3×3 k-mesh): from 9 s (bands at 1 k-point) to 25 s (bands at 30 k-points) on 4 vCPUs (Intel Xeon), summing to 50 s.", "r²SCAN+rVV10 single point with band energies, 3 runs (10 atoms, 3×3×3 k-mesh): from 17 s (bands at 214 k-points) to 27 s (bands at 320 k-points) on 16 vCPUs (Intel Xeon), summing to 68 s.", "BoltzTraP2, band interpolation and Boltzmann transport (10 atoms, 11 bands, 218 irreducible k-points): 8 s on 4 vCPUs (AMD EPYC).", "Together these used 22 vCPU-minutes."]}}